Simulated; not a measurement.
{"formula": "Cs3Sb2Cl9", "space_group": "P-3m1", "property": "the gap's shift by zero-point motion and by warming, and its slope", "method": {"name": "the gap with temperature, starting from the crystal as relaxed in r²SCAN+rVV10", "program": "VASP 6.6.1; our DFT code; the learned potential PET-OMAD", "settings": {"functional": "r2SCAN"}, "run_in": "r²SCAN", "in_general": "Second-order perturbation theory (Allen, Heine and Cardona, non-adiabatic) shifts the ground state's band edges by PBEsol's or r²SCAN's harmonic phonons, corrected for long polar waves. Thermal expansion comes from a learned potential, which relaxes the crystal itself, and its effect from the ground state's method. Anharmonicity, spin–orbit coupling and excitons are omitted. PBE's zero-point shifts mostly lie within 25% of measured ones (Miglio and others, 2020), and slopes are usually too gentle. A run that names no functional takes r²SCAN where the tool allows that for the crystal, and otherwise PBEsol. In our tests on 15 crystals, r²SCAN's zero-point shifts were 40% over measured ones at the median. PBEsol's shifts are ABINIT's or Quantum ESPRESSO 7.5's, with our own pseudopotentials. r²SCAN's are VASP's, from displaced supercells. Our scripts join the sums and work out α, the expansion, supercells' force constants and, outside ABINIT, the longest waves."}, "caution": "Some of these results are doubtful; see the notes after them.", "structure": {"cell": {"a": 7.497, "c": 9.232}, "sites": [["Cs", "1a", 0, 0, 0], ["Cs", "2d", "1/3", "2/3", 0.3311], ["Sb", "2d", "1/3", "2/3", 0.8094], ["Cl", "3e", 0.5, 0, 0], ["Cl", "6i", 0.1714, 0.8286, 0.6611]], "relaxed_in": "r²SCAN+rVV10", "starting_structure": "a measured one from the Crystallography Open Database"}, "values": {"zero-point_shift_of_the_gap_with_r²SCAN's_phonons_in_meV": null, "shift_of_the_gap_at_300_K_from_the_static_crystal's_with_r²SCAN's_phonons_in_meV": null, "change_of_the_gap_with_temperature_near_300_K_with_r²SCAN's_phonons_in_meV/K": null, "change_of_the_gap_with_temperature_near_300_K_at_a_fixed_lattice_with_r²SCAN's_phonons_in_meV/K": null, "zero-point_shift_of_the_gap_at_a_fixed_lattice_with_r²SCAN's_phonons_in_meV": null, "shift_of_the_gap_at_300_K_at_a_fixed_lattice_with_r²SCAN's_phonons_in_meV": null, "band_gap_at_300_K_with_r²SCAN's_phonons_in_eV": null, "Fröhlich_coupling_α_of_the_more_strongly_coupled_carrier_with_r²SCAN's_phonons": null}, "notes_on_the_results": {"notes": ["The gap with temperature, by the non-adiabatic theory of Allen, Heine and Cardona in VASP, with r²SCAN's electrons and harmonic phonons in the ground state's own cell: not settled. The phonons were calculated in one supercell, of 84 atoms and with one wave vector for its electrons, and interpolated to a mesh of 10×10×10, with a correction for longer polar waves. Halving that mesh moves the shifts at 0 and 300 K by 48 and 2 meV, and the slope by 0.24 meV/K, which is too much to trust them. What was calculated follows, but may be far off, and counts as no value. Between the ground state's band edges this calculation has a gap of 2.46 eV.", "At a fixed lattice, zero-point motion moves the valence edge (at Γ) by +94 meV and the conduction edge (at a point near k = (0, 0.17, 0.42)) by −160, and so the gap by −254. At 300 K these are +47, −334 and −381 meV.", "For comparison, the long-range field of polar phonons alone would bind a hole by 111 meV (α = 4.7, with ⟨√m⟩² = 1 electron masses), and an electron by 94 meV (α = 4, with ⟨√m⟩² = 0.74 electron masses). That is Fröhlich's αħω, with ε∞ = 3.6, ε₀ = 10.5 and a mean polar phonon of 24 meV. The Born charges and ε∞ are by perturbation theory in our DFT code, with r²SCAN.", "The phonons' mean energy is 14 meV. The atoms' root mean square displacements along one axis at 0 and 300 K are, in pm: Cl 7.2 and 18.6; Sb 4.1 and 12.3; Cs 5.5 and 18.6.", "The thermal expansion is left out, since in the learned potential PET-OMAD, which relaxes the structure in place of DFT, some modes change so steeply with strain that the approximation fails by 300 K, as it does near a soft mode or in a very anharmonic crystal. Taken at face value it gives a mean linear coefficient of 110 × 10⁻⁶/K.", "Without the expansion there are no totals. At a fixed lattice, the gap changes by −0.747 meV/K near 300 K. None of these shifts is settled.", "The phonons were calculated in one supercell, of 84 atoms and with one wave vector for its electrons, and interpolated to a mesh of 10×10×10, with a correction for longer polar waves. Halving that mesh moves the shifts at 0 and 300 K by 48 and 2 meV, and the slope by 0.24 meV/K, which is too much to trust them. The sum's broadening, of 20 meV, makes the polar phonons' part of the slope a tenth or two too steep. Cl and Cs move so far that anharmonicity, which is left out, probably matters at 300 K. Spin–orbit coupling is left out, which with Sb can change an edge and its shift."]}, "run_times": {"this_calculation": ["Our DFT code, r²SCAN single point (14 atoms, 36 k-points): 7 s on 4 vCPUs (AMD EPYC).", "Our DFT code, r²SCAN DFPT permittivity and Born charges with their ground state (14 atoms, 36 k-points, further k-points of its own for the field's response): 32 s on 16 vCPUs (AMD EPYC).", "The learned potential PET-OMAD, relaxation, and quasi-harmonic phonons in supercells (14-atom unit cell): 61 s on 4 vCPUs (Intel Xeon).", "Our DFT code, r²SCAN+rVV10 single point with band energies, 4 runs (14 atoms, 18 k-points): from 6 s (bands at 1 k-point) to 7 s (bands at 3 k-points) on 4 vCPUs (AMD EPYC), summing to 27 s."]}}